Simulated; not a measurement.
{"material": "amorphous Sb₂₅Se₇₅", "family": "selector and phase-change alloys", "design": {"base": "Se", "second": "Sb", "second_percent": 25, "third": null, "third_percent": 0, "fourth": null, "fourth_percent": 0}, "nominal_atomic_percent": {"Sb": 25.0, "Se": 75.0}, "method": "One cell of this glass. A learned potential (a NEP) made a melt of about 100 atoms at 1400 K. The DFT code then cooled it on r²SCAN+rVV10's own forces, from 1200 to 300 K at 14 K/ps under 0.3 GPa, at Γ, with large-core PAW datasets, a cutoff of 300 eV, a smearing of 0.15 eV, steps of 10 fs and a loose convergence of the electrons. It then relaxed the atoms and the volume at 0 K, with its usual datasets. One cell's values scatter about the glass's. The load was chosen to bring six trial glasses near their measured densities when a learned potential cooled them. So fast a quench leaves more disorder than a real glass has, and the composition may really crystallise or unmix. The DFT code calculated the cells in r²SCAN+rVV10 at Γ, without spin. A cell counts as relaxed if no force is over 0.15 eV/Å. A learned potential proposes how the ions follow a strain or a field, and directions in which it slides are pinned. That can leave one cell's modulus a fifth too high. The moduli are Voigt's averages, an upper bound. Neighbours are counted within 0.4 Å of the sum of their covalent radii but not across four-membered rings, and their means are over the atoms. The mean bond length averages each kind of bond's median. The formation energy is from the elements' crystals, in the same build and at the same cutoff but on their own k-meshes, with no correction. The electrons' responses are plain r²SCAN's. ε∞ and the Born charges are by perturbation theory, on a shifted 2×2×2 mesh. The spectrum is the DFT code's, of independent electrons on a 2×2×2 mesh, with the empty bands raised by HSE06's shift. Tauc's line is fitted where α is 100,000 to 400,000 per cm. The index is at 1550 nm, from that spectrum alone. The index leaves out the defects' absorption, below the Tauc gap or under 0.25 eV in r²SCAN. From that cut up to the foot of the range of Tauc's fit, or to 0.2 eV above the cut if that is higher, ε₂ is capped by a curve of Tauc's form, (1 − cut/E)², which is scaled to meet the spectrum there, so that ε₂ falls to zero with no step. That shape is a choice. The cut, and the share of ε₂ that the cap keeps, are the whole glass's. A nearly gapless cell's index can be a fifth from the others'. In plain r²SCAN this cell's gap is 1.19 eV at Γ, but 0.97 eV on the spectrum's mesh, so a gap at Γ overstates its band gap.", "check_against_measurements": "None of these values has been checked against measurements.", "atoms_in_the_cell": {"Sb": 24, "Se": 73}, "density_g_per_cm3": 4.866, "youngs_modulus_gpa": null, "mean_coordination": 2.33, "mean_bond_length_angstrom": 2.545, "formation_energy_ev_per_atom": -0.073, "static_dielectric_constant": 18.863, "refractive_index": 3.033, "tauc_gap_ev": 1.443, "bulk_modulus_gpa": null, "shear_modulus_gpa": null, "electronic_dielectric_constant": 9.383, "hse06_gap_between_levels_at_gamma_ev": 1.64, "failures": [], "structure_relaxed_by_dft": {"cubic_cell_side_angstrom": 14.365, "positions_angstrom": {"Sb": [[13.675, 5.328, 11.471], [2.444, 5.094, 1.396], [14.211, 13.503, 11.442], [5.546, 5.809, 6.419], [5.545, 8.454, 9.227], [5.45, 12.822, 1.575], [3.379, 13.904, 8.032], [6.01, 9.453, 3.542], [0.965, 9.059, 1.134], [10.62, 1.526, 3.008], [3.214, 0.569, 11.66], [8.675, 8.016, 7.574], [6.637, 6.358, 1.429], [2.362, 9.132, 7.039], [12.954, 8.554, 8.808], [13.874, 8.403, 4.575], [2.222, 4.686, 7.792], [5.502, 2.578, 0.428], [13.178, 11.755, 6.544], [3.104, 13.092, 4.429], [0.636, 0.654, 2.476], [8.076, 12.618, 13.426], [2.56, 6.985, 12.268], [10.318, 9.484, 2.923]], "Se": [[9.27, 9.2, 14.289], [11.206, 10.286, 9.631], [7.565, 3.632, 13.606], [3.799, 11.629, 6.733], [1.295, 10.609, 12.73], [11.154, 8.145, 13.297], [2.901, 12.738, 10.299], [12.095, 14.314, 12.78], [4.676, 1.995, 5.25], [10.785, 9.514, 5.553], [3.083, 9.665, 13.993], [0.808, 6.782, 7.349], [1.723, 7.835, 3.367], [4.73, 8.1, 1.714], [3.078, 9.125, 9.536], [0.825, 1.48, 11.034], [9.315, 4.13, 7.54], [6.678, 10.891, 9.595], [11.092, 11.991, 2.657], [7.438, 11.092, 1.967], [3.134, 0.447, 2.018], [9.43, 1.177, 0.688], [9.287, 3.746, 3.36], [1.799, 4.826, 10.849], [0.151, 13.982, 6.442], [5.454, 12.601, 13.311], [14.278, 2.009, 0.389], [1.232, 12.837, 13.598], [4.129, 5.508, 13.806], [8.83, 0.188, 4.329], [5.764, 0.141, 8.792], [5.469, 14.06, 4.852], [6.951, 12.052, 7.545], [9.965, 2.67, 11.701], [4.469, 1.956, 9.784], [1.864, 3.14, 14.133], [11.706, 2.101, 6.325], [12.823, 11.899, 1.095], [8.422, 10.287, 12.329], [1.359, 2.767, 3.838], [12.526, 8.218, 2.333], [12.975, 4.088, 6.002], [13.066, 0.887, 7.801], [7.305, 6.846, 11.992], [11.684, 12.088, 13.387], [4.523, 5.41, 8.797], [11.65, 4.736, 0.439], [8.817, 13.442, 11.005], [8.314, 1.342, 10.667], [10.631, 7.183, 6.057], [11.944, 2.565, 10.428], [0.261, 10.641, 8.464], [10.05, 12.903, 5.58], [13.713, 4.014, 3.784], [13.815, 7.941, 11.203], [6.775, 2.942, 5.278], [7.608, 7.244, 3.674], [9.157, 13.074, 7.725], [5.278, 4.268, 2.438], [0.16, 10.953, 4.498], [7.739, 2.442, 7.473], [10.469, 5.91, 13.107], [7.256, 0.934, 1.627], [3.411, 4.843, 5.368], [5.408, 8.238, 11.927], [6.659, 4.599, 11.666], [12.345, 4.641, 9.347], [4.916, 8.393, 6.335], [10.84, 5.35, 2.547], [9.956, 8.281, 9.819], [8.169, 5.776, 8.836], [0.631, 6.694, 14.281], [3.602, 11.18, 2.738]]}}, "notes_on_the_results": {"why_null": "Values of youngs_modulus_gpa, bulk_modulus_gpa and shear_modulus_gpa that aren't known to be sound are left out."}, "run_times": ["melt and quench on a learned NEP in LAMMPS, and an anneal on PET-MAD-S 1.6, of which only 4 hot melts are used here, 6 runs (97 to 103 atoms): 1,225 to 1,747 s each on 4 vCPUs (AMD EPYC).", "r²SCAN+rVV10 dynamics in the DFT code, for one of a quench's four stages, 16 runs (97 to 103 atoms): 2,170 to 11,872 s each on 16 vCPUs (AMD EPYC, Intel Xeon).", "r²SCAN+rVV10 relaxation, 4 runs (97 to 103 atoms): 121 to 397 s each on 8 vCPUs (AMD EPYC, Intel Xeon).", "r²SCAN+rVV10 elastic constants in the DFT code, with the ions' moves proposed by the learned potential PET-MAD-S 1.6, 4 runs (97 to 103 atoms): 224 to 426 s each on 16 vCPUs (Intel Xeon).", "r²SCAN optical spectrum and HSE06 levels in the DFT code, 4 runs (97 to 103 atoms): 126 to 503 s each on 16 vCPUs (AMD EPYC, Intel Xeon).", "r²SCAN response to a field in the DFT code, 4 runs (97 to 103 atoms): 526 to 849 s each on 16 vCPUs (Intel Xeon).", "r²SCAN+rVV10 force constants in the DFT code, along moves proposed by the learned potential PET-MAD-S 1.6, 4 runs (97 to 103 atoms): 157 to 685 s each on 16 vCPUs (Intel Xeon)."]}